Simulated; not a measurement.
{"formula": "DyCuGe", "space_group": "P6_3mc", "property": "relaxed structure and ground state", "method": {"name": "PBE+D3", "program": "our DFT code", "in_general": "The crystal is relaxed with density functional theory in our DFT code, a plane-wave PAW code, using PBE+D3, with spin. That is PBE, a GGA functional, with the D3(BJ) correction for dispersion forces. DFT starts from a learned potential's guess (PET-MAD or PET-OMat) where that lies near the starting structure, and from the starting structure too where the guess goes far. A few collinear magnetic orders are tried wherever a moment survives, and the relaxation keeps the starting symmetry unless such an order lowers it. All this is at 0 K, for perfectly ordered crystals, without zero-point energy, spin–orbit coupling or a Hubbard U.", "caveats": ["Holding 4f in the core can leave false steps in formation energy against La and Lu, which keep it in the valence. We haven't measured them in PBE+D3. A frozen 4f shell overstates the lanthanides' contraction. In our r²SCAN tests against measured cells, insulators' volumes were typically 2% too large with Pr or Nd and 1 to 2% too small with Dy to Tm, against 0.5% too large with Y, La or Lu.", "Our PAW files hold the 4f electrons of Dy in the core, as those of a trivalent ion, so its 4f moments and levels are left out unless a method treats that shell by name."]}, "notes": ["Dy is calculated as trivalent, with its 4f electrons held in the core, so their moment and levels are left out. Its PAW file is pslibrary's, regenerated by Quantum ESPRESSO 7.5's atomic code with an added f projector that was set by agreement with VASP.", "Holding 4f in the core can leave false steps in formation energy against La and Lu, which keep it in the valence. We haven't measured them in PBE+D3. A frozen 4f shell overstates the lanthanides' contraction. In our r²SCAN tests against measured cells, insulators' volumes were typically 2% too large with Pr or Nd and 1 to 2% too small with Dy to Tm, against 0.5% too large with Y, La or Lu."], "structure": {"cell": {"a": 4.225, "c": 7.056}, "sites": [["Dy", "2a", 0, 0, 0], ["Cu", "2b", "1/3", "2/3", 0.2138], ["Ge", "2b", "1/3", "2/3", 0.7757]], "relaxed_in": "PBE+D3", "starting_structure": "a calculated one from the Materials Project", "before_relaxation": {"space_group": "P6_3mc", "cell": {"a": 4.232, "c": 7.203}, "sites": [["Dy", "2a", 0, 0, 0], ["Cu", "2b", "1/3", "2/3", 0.2139], ["Ge", "2b", "1/3", "2/3", 0.7758]]}}, "values": {"volume_Å3_per_atom": 18.18, "density_g_per_cm3": 9.09, "formation_energy_eV_per_atom": -0.721, "band_gap_eV": 0.0, "magnetic_order_without_4f_moments": "none"}, "notes_on_the_results": {"notes": ["Relaxed DyCuGe: space group P6_3mc, 6 atoms in the primitive cell, 18.18 Å³ per atom, 9.09 g/cm³", "Neighbours: Dy has 6 Cu (3 at 2.87 and 3 at 3.17 Å), 6 Ge (3 at 2.91 and 3 at 3.12 Å) and 2 Dy at 3.53 Å. Cu has 4 Ge (3 at 2.48 and 1 at 3.09 Å) and 6 Dy (3 at 2.87 and 3 at 3.17 Å). Ge has 4 Cu (3 at 2.48 and 1 at 3.09 Å) and 6 Dy (3 at 2.91 and 3 at 3.12 Å).", "Formation energy: −0.721 eV per atom, from hcp Dy (space group P6_3/mmc), fcc Cu (space group Fm-3m) and Ge (space group Fd-3m).", "Magnetism: no moments. No lower state came from starting with parallel spins. Dy's 4f moment is left out, since its 4f electrons are held in the core.", "Band gap (PBE+D3): none, so it is a metal. Its electrons could fill whole bands, but these overlap the next by at least 1.01 eV. The density of states at the Fermi level, averaged over about 0.1 eV, is 0.15 per eV per atom."]}, "run_times": {"this_calculation": ["The learned potential PET-OMat, first guess at the structure, which DFT may not use (6 atoms): 9 s on 4 vCPUs (Intel Xeon).", "Our DFT code, PBE+D3 single point, 5 runs (6 atoms): from 9 s (405 k-points, light settings) to 24 s (405 k-points, spin-polarised, light settings) on 4 vCPUs (Intel Xeon), summing to 86 s.", "Our DFT code, PBE+D3 relaxation (6 atoms, 405 k-points, 8 steps): 79 s on 4 vCPUs (Intel Xeon).", "Our DFT code, PBE+D3 single point with band energies (6 atoms, 486 k-points, bands at 188 k-points): 40 s on 4 vCPUs (Intel Xeon).", "s-dftd3, D3 dispersion energies at several volumes (6 atoms): 1 s on 4 vCPUs (AMD EPYC).", "Together these used 14 vCPU-minutes."]}}